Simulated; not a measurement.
{"formula": "KNaSnF6", "space_group": "Pna2_1", "property": "dielectric response", "method": {"name": "r²SCAN perturbation theory, at 0 K", "program": "dft", "known_error": "In our tests against measurements, in r²SCAN, electronic permittivities of main-group and closed-shell compounds were typically 4% too high (65 crystals), and static ones under 20 were 4% off (85, mostly measured at room temperature)."}, "notes": ["The indices and the reflectance, at normal incidence, hold well below the gap and above the vibrations, and the polarisability is by Clausius and Mossotti's relation. A single permittivity is a mean over directions, and the single index and the reflectance follow from the mean electronic permittivity. The principal indices are listed lowest first, and the birefringence is their spread.", "Tensors have x along a and y in the plane of a and b, and a Born tensor is that of the atom at its site's listed position, with a row for each direction of the field. An element's sites are numbered in the structure's order.", "The listed frequencies are harmonic, at Γ and transverse, with each degenerate set given once. Stability away from Γ wasn't calculated.", "The static permittivity is for a cell that keeps its shape, so it leaves out any part from a piezoelectric strain.", "The values leave out spin–orbit coupling.", "The remaining notes are on the crystal's structure and ground state.", "The gap of a halide in r²SCAN is typically 25 to 35% too narrow, by our tests."], "values": {"static_permittivity": 4.79, "electronic_permittivity": 1.9, "ionic_permittivity": 2.88, "refractive_index": 1.38, "principal_refractive_indices": [1.376, 1.379, 1.383], "birefringence": 0.007, "reflectance_below_the_gap": 0.025, "electronic_polarisability_Å3_per_formula_unit": 7.88, "static_permittivity_tensor": [[5.37, 0, 0], [0, 4.45, 0], [0, 0, 4.54]], "electronic_permittivity_tensor": [[1.89, 0, 0], [0, 1.91, 0], [0, 0, 1.9]], "born_charges_e": [{"site": "K", "mean": 1.18, "tensor": [[1.09, -0.05, -0.05], [-0.04, 1.28, 0.03], [-0.06, 0.02, 1.15]]}, {"site": "Na", "mean": 1.09, "tensor": [[1.12, 0.06, 0.01], [0, 1.02, -0.03], [-0.01, 0.07, 1.12]]}, {"site": "Sn", "mean": 3.46, "tensor": [[3.46, 0.02, -0.01], [-0.01, 3.47, -0.03], [-0.02, -0.05, 3.46]]}, {"site": "F1", "mean": -0.96, "tensor": [[-1.12, 0.19, -0.02], [0.2, -0.94, 0.05], [-0.02, 0.04, -0.82]]}, {"site": "F2", "mean": -0.97, "tensor": [[-0.94, -0.27, -0.08], [-0.29, -1.17, -0.07], [-0.08, -0.07, -0.81]]}, {"site": "F3", "mean": -0.94, "tensor": [[-0.77, 0.06, -0.04], [0.07, -0.76, 0.13], [-0.05, 0.15, -1.3]]}, {"site": "F4", "mean": -0.95, "tensor": [[-0.71, -0.03, -0.01], [-0.02, -0.84, 0.17], [0, 0.16, -1.3]]}, {"site": "F5", "mean": -0.95, "tensor": [[-0.9, -0.25, -0.02], [-0.23, -1.18, -0.15], [-0.01, -0.17, -0.76]]}, {"site": "F6", "mean": -0.96, "tensor": [[-1.25, -0.27, -0.16], [-0.26, -0.88, -0.02], [-0.16, -0.02, -0.75]]}], "infrared_active_frequencies_cm-1": [50, 51, 56, 63, 72, 74, 80, 87, 91, 91, 92, 95, 104, 107, 110, 118, 119, 126, 134, 137, 139, 146, 154, 155, 156, 160, 163, 164, 164, 171, 173, 176, 181, 196, 201, 202, 206, 212, 216, 219, 220, 225, 231, 231, 232, 239, 251, 252, 253, 260, 261, 262, 266, 268, 275, 288, 296, 297, 304, 312, 453, 457, 464, 471, 477, 495, 537, 537, 544, 547, 554, 555, 556, 562, 569, 575, 575, 582], "permittivity_that_each_adds": [0.06, 0.01, 0.08, 0.0, 0.01, 0.08, 0.01, 0.02, 0.03, 0.04, 0.19, 0.05, 0.07, 0.01, 0.15, 0.04, 0.06, 0.1, 0.0, 0.01, 0.01, 0.0, 0.06, 0.27, 0.02, 0.02, 0.0, 0.01, 0.01, 0.01, 0.01, 0.04, 0.0, 0.06, 0.0, 0.0, 0.01, 0.28, 0.01, 0.01, 0.05, 0.22, 0.04, 0.05, 0.0, 0.02, 0.02, 0.12, 0.01, 0.0, 0.02, 0.01, 0.06, 0.0, 0.0, 0.08, 0.0, 0.02, 0.01, 0.0, 0.0, 0.0, 0.01, 0.0, 0.0, 0.01, 0.0, 0.08, 0.08, 0.01, 0.0, 0.0, 0.09, 0.01, 0.0, 0.01, 0.0, 0.0], "other_optical_frequencies_cm-1": [42, 62, 77, 82, 99, 110, 120, 130, 136, 148, 164, 175, 198, 206, 228, 232, 252, 265, 276, 286, 301, 460, 475, 547, 561, 566, 588], "highest_polar_longitudinal_frequency_cm-1": 603}, "structure": {"cell": {"a": 11.779, "b": 5.977, "c": 8.11}, "sites": [["K", "4a", 0.0445, 0.0386, 0], ["Na", "4a", 0.1478, 0.5563, 0.2459], ["Sn", "4a", 0.1355, 0.5512, 0.7439], ["F", "4a", 0.0105, 0.2875, 0.282], ["F", "4a", 0.0408, 0.2814, 0.7027], ["F", "4a", 0.125, 0.6497, 0.5129], ["F", "4a", 0.141, 0.4538, 0.9763], ["F", "4a", 0.2092, 0.8342, 0.8069], ["F", "4a", 0.2198, 0.8996, 0.197]], "relaxed_in": "r²SCAN", "starting_structure": "a measured one from the Crystallography Open Database"}, "ground_state": {"method": "r²SCAN", "program": "dft", "energy_above_hull_meV_per_atom": 0, "magnetic_order": "none"}, "notes_on_the_results": {"notes": ["Of the 2.88 that the ions add to the mean permittivity, 0.28 comes from the vibration at 212 cm⁻¹ (kinetic energy 52% Na and 45% F) and 0.27 from that at 155 cm⁻¹ (57% K and 37% F). The lowest vibration that adds 0.1 or more is at 92 cm⁻¹ (73% F and 18% K), and adds 0.19. The polar vibrations' mean frequency, weighted by what each adds and taken over inverse squares, is 134 cm⁻¹. That leaves out those under 56 cm⁻¹, which together add only 0.07.", "The lowest optical vibration's kinetic energy is 41% Sn, 35% F and 16% K, and the highest one's 85% F and 14% Sn."]}, "run_times": {"this_property": ["r²SCAN DFPT Γ-point phonons, permittivity and Born charges with their ground state (36 atoms, 16 k-points, further k-points of its own for the field's response): 2.9 min on 16 vCPUs (Intel Xeon)."]}}